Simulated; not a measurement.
{"formula": "MnInVF6", "space_group": "C2", "property": "effective masses", "method": {"name": "r²SCAN+U without spin–orbit coupling or phonons, as the bare bands' conductivity masses, averaged over each edge's carriers at 300 K", "program": "The DFT code and BoltzTraP2 26.3.1"}, "notes": ["A carrier's mass is the harmonic mean over directions.", "The distance to the next band is the least at one k-point, among the states within 0.1 eV of the edge.", "A density-of-states mass is that of one band with both spins which would hold as many carriers.", "Spin–orbit coupling on its heavy atoms can change the masses markedly.", "The moments are held in their order, which a real crystal may have lost at 300 K. Another order, even of nearly the same energy, can halve or double a heavy mass.", "Values are capped at 50 mₑ. A heavier mass is only rough, and the interpolation's noise can make it far too light.", "These masses can depend strongly on the U, and with the same U two codes differed by a quarter in one of our tests. Real carriers in such a crystal may hop as small polarons, which are left out.", "Coordinates of k are in the reciprocal axes of the conventional cell.", "The remaining notes are on the crystal's structure and ground state.", "In our tests on five chlorides and bromides, the gap in r²SCAN with a U was up to 1.5 eV too narrow. We have tested no fluoride, whose gap may be several eV too narrow.", "r²SCAN+U can choose the wrong magnetic order, or give one to a crystal that really has none.", "With a U, an order of the d orbitals can distort a crystal far more than it really does."], "caution": "Some of these results are doubtful; see the notes after them.", "structure": {"cell": {"a": 5.537, "b": 9.489, "c": 5.779, "beta": 90.11}, "sites": [["Mn", "2a", 0, 0, 0], ["In", "2b", 0, 0.6805, 0.5], ["V", "2a", 0, 0.3372, 0], ["F", "4c", 0.1251, 0.1809, 0.1823], ["F", "4c", 0.1704, 0.4703, 0.1881], ["F", "4c", 0.201, 0.8519, 0.1922]], "relaxed_in": "r²SCAN+U (U = 1.7 eV on Mn and 1 eV on V)", "starting_structure": "a calculated one from the Alexandria database"}, "values": {"electron_mass_mₑ": 34, "electron_masses_by_direction_mₑ": {"at 4° from [101]": 13, "along b": "over 50", "at 7° from [10−1]": "over 50"}, "electron_density_of_states_mass_mₑ": 17, "effective_density_of_conduction_states_at_300_K_per_cm3": 1.7e+21, "conduction_bottom_at": "zone-boundary point k = (0, 1, 0.5)", "distance_to_the_next_conduction_band_of_its_spin_eV": 1.57, "distance_to_the_conduction_bottom_of_the_other_spin_eV": 1.28, "hole_mass_mₑ": 4.6, "hole_masses_by_direction_mₑ": {"at 9° from [10−1]": 2.7, "along b": 4.1, "at 12° from [101]": 25}, "hole_density_of_states_mass_mₑ": 3.8, "effective_density_of_valence_states_at_300_K_per_cm3": 1.9e+20, "valence_top_at": "zone-boundary point k = (0, 1, 0.5)", "distance_to_the_next_valence_band_of_its_spin_eV": 0.14, "distance_to_the_valence_top_of_the_other_spin_eV": 0.75}, "ground_state": {"method": "r²SCAN+U", "program": "dft", "energy_above_hull_meV_per_atom": 53, "magnetic_order": "ferromagnetic", "kind_of_order_is_decided_in_this_method": false}, "notes_on_the_results": {"notes": ["Electrons, whose edge lies at the zone-boundary point k = (0, 1, 0.5): 13.2 mₑ at 4° from [101], 130 along b and 190 at 7° from [10−1], with a harmonic mean of 33.7. Their density-of-states mass, that of one band with both spins which would hold as many carriers as all their valleys do, is 16.6 mₑ. At the edge's own wavevector, the next band of its spin lies 1.70 eV higher. Among the states within 0.1 eV of the edge, that vertical distance falls to about 1.57 eV. The other spin's edge lies about 1.28 eV higher.", "The gap of these bands, 1.60 eV, is well under HSE06's, 3.09, but HSE06 can overstate the gaps of such compounds, so either may be the nearer.", "The remaining notes are on the crystal's structure and ground state.", "The crystal's relaxation began in space group P312 with 9 atoms in the primitive cell, and didn't keep that symmetry.", "The magnetic order is undecided, since the lowest states are too close to rank with confidence.", "The gap depends on the order: in r²SCAN+U and on the same k-points, another state, with opposed spins and no net moment, has a gap that is 0.13 eV wider."], "on_the_method": {"known_error": "We have no test on magnets or on bands as narrow as its electrons' and holes', whose masses depend strongly on the functional and the U, and whose real carriers often hop as small polarons."}}, "run_times": {"this_property": ["r²SCAN+U single point with band energies, 4 runs (9 atoms, 288 k-points, spin-polarised): from 24 s (bands at 107 k-points) to 51 s (bands at 292 k-points) on 16 vCPUs (AMD EPYC), summing to 2.6 min.", "BoltzTraP2, band interpolation and Boltzmann transport (9 atoms, 4 bands, 367 irreducible k-points): 5 s on 4 vCPUs (AMD EPYC).", "Together these used 43 vCPU-minutes."]}}